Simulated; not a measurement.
{"formula": "Cs4Y3NpS8", "space_group": "R-3m", "property": "a calculation that gave no result", "of": {"calculation": "an absorption spectrum", "settings": {"gap": "HSE06", "wavelength": 589, "thickness": 500}}, "method": {"name": "an absorption spectrum, for the crystal as relaxed in r²SCAN+rVV10", "program": "dft"}, "notes": ["The remaining notes are on the crystal's structure and ground state.", "A partly filled 5f shell has several states in r²SCAN, and a calculation can end in one that is up to 0.1 eV per atom above the lowest, with another gap and another ranking of the magnetic orders.", "The ground state's moments on neptunium are the spins alone, without the orbital moments that spin–orbit coupling brings. The real moments on neptunium, and their order, may be quite different, or they may vanish.", "With moments on an open 5f shell, the gap in r²SCAN+rVV10 was typically one to two thirds of HSE06's in our tests, both without spin–orbit coupling, which may narrow them.", "r²SCAN+rVV10 can choose the wrong magnetic order, or give one to a crystal that really has none."], "caution": "The crystal's structure or ground state is in some doubt; see the notes after the results.", "structure": {"cell": {"a": 8.189, "c": 24.051}, "sites": [["Cs", "3a", 0, 0, 0], ["Cs", "9e", 0.5, 0, 0], ["Y", "9d", 0.5, 0, 0.5], ["Np", "3b", 0, 0, 0.5], ["S", "6c", 0, 0, 0.2276], ["S", "18h", 0.1638, 0.8362, 0.1054]], "relaxed_in": "r²SCAN+rVV10", "starting_structure": "a calculated one from the Alexandria database"}, "ground_state": {"method": "r²SCAN+rVV10", "program": "dft", "energy_above_hull_meV_per_atom": 5, "magnetic_order": "antiferromagnetic", "kind_of_order_is_decided_in_this_method": false}, "notes_on_the_results": {"notes": ["The electrons settled in another state when the spectrum was calculated.", "The remaining notes are on the crystal's structure and ground state.", "The magnetic order is undecided, since the lowest states are too close to rank with confidence.", "The gap depends on the order: in r²SCAN+rVV10 and on the same k-points, another state, with a net moment of 4.0 μB per formula unit, has a gap that is 0.12 eV narrower."]}, "run_times": {"this_calculation": ["r²SCAN+rVV10 single point with independent-particle optics, with its SCF unconverged (32 atoms, 54 k-points, 218 empty bands, spin-polarised): 9.5 min on 16 vCPUs (Intel Xeon).", "r²SCAN+rVV10 single point with independent-particle optics (32 atoms, 54 k-points, 218 empty bands, k·p interpolation between the k-points, spin-polarised): 3.0 h on 32 vCPUs (Intel Xeon).", "Together these used 100 vCPU-hours."]}}